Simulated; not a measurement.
{"film": "amorphous In–Zn oxide (In:Zn = 1:1)", "defect": "one F in place of an O", "series": "F atoms in place of O in amorphous In–Zn oxide (In:Zn = 1:1), from site to site", "method": "Plane-wave PAW DFT in our DFT code, at the one k-point (¼, ¼, ¼) and at the film's own fixed lattice. r²SCAN found the structures, with the middle of a smooth cutoff at 330 eV in the searches and then at 540 eV. HSE06, DD-PBE0 and HISS are single points at those structures, at 510 eV. DD-PBE0 has 1/ε∞ = 0.248 of exact exchange, by the film's calculated ε∞, and HISS is a double range-separated hybrid. An even number of electrons was relaxed without spin, and then tested for a lower magnetic state in r²SCAN, but not in the hybrids. \"HSE06, relaxed\" is no single point, but has each structure converged again in HSE06. At each charge DFT relaxed starting structures about the site. Where a first round of those gave a form of the wanted sort, with an even number of electrons, a learned potential proposed more. The lowest form of that sort was taken, which needn't be the lowest in the cell. Where hops were searched, it then settled, step by step, into any lower minimum that it reaches with its charge kept, either over less than 0.2 eV or, if that minimum is no hop away, by a way no higher than its lowest hop. The film wasn't annealed about it. At +1 it's the ion F⁻ at the chosen O's site, or within 2.5 Å of it. At −1, r²SCAN searched for a form that traps two further electrons on metals, of which one lies within 4.2 Å of that site or of the ion. Where there is none, or the level (+1/−1) lies over the conduction edge, it's a shallow donor as far as this search shows, and any such trap is at most metastable. Its starts had the ion at or beside its site, so that form and level are for an ion that has had no time to diffuse away. Parting into a neutral vacancy and a distant ion is often lower, and is estimated apart, where both were calculated. That adds the vacancy's formation energy to that of the added ion that is its cell's lowest in r²SCAN, with no interaction or barrier. Charge 0 wasn't searched, since all three traps of one electron that we tested gave it to the band in a larger cell. A formation energy has the Fermi level at the same method's conduction edge, counts F from ½F₂ and O from ½O₂ at rest, and has Kumagai and Oba's correction for a charge's images. A level (q/q′) is the Fermi level at which those charges' lowest forms tie. Unless they say otherwise, levels are counted from the same method's conduction edge in the perfect cell, with its atoms at rest, so a positive one is in the band. The valence edge is that cell's highest filled level, and a level under it means that the holes would rather be in the band. Two charges' forms may lie at different places, and what is calculated from both then includes the energy of that move. The edges are from a 2×2×2 mesh through Γ. Electrons that spread over more than a quarter of the atoms are the band's, and give no value. Atoms' charges and spins, lengths and harmonic wavenumbers are r²SCAN's, the last with all but the defect's own atoms held. A free energy adds the ideal gases, those atoms' modes and an O₂'s spin states, less the chosen O's three modes for each O of the film that those atoms include or replace, and no other change in the film's vibrations or edges. To see whether the glass itself had relaxed, each of r²SCAN's forms was undone and relaxed, which can miss a gain. A form one hop away wasn't, and may include one. It's the end of a hop that was recorded, and others may end lower. In, Ga and Zn count as bonded to O, F or N within 2.65, 2.35 and 2.5 Å, and to Cl within 0.35 more. Two anions are bonded within 2.1 Å, or 2.3 with Cl. A metal's count of O leaves out an added O₂. Its bond to O is broken or made if it passes that length by 0.15 Å on both sides. Coordinates are in Å from the middle of the defect's anions, or from the O that has most of a lone hole, as are a form's distances to the chosen site and to other forms. The film's change leaves out any atom that is added or taken out, with its bonds.", "film's_making": "The film is modelled by 7 cubic, periodic and stoichiometric cells of 162 atoms, with no surface and no hydrogen of their own. A learned potential cooled each from a melt, at 10 K/ps from 1,900 to 700 K, at no pressure. 5 more of this film's cells were dropped for beginning to crystallise. r²SCAN relaxed the cells to zero pressure, though a cube keeps a shear stress of about 1 GPa, and aged them: it put a vacancy (neutral, and +2) or a proton at each O, or a hydride beside each metal atom, relaxed, undid that and relaxed again, and kept any form that was over 0.04 eV lower with no O–O or metal–metal bond. A wider search can still find lower ones. A sputtered or ALD film isn't made so, and its structure may differ.", "known_errors": "At 30 sites of ten such defects in three compositions, r²SCAN's search was repeated with up to twice the starts and other random shakes. Of their 55 forms, 51 kept their energy within 0.05 eV. The other four differed by 0.3 to 0.5 eV (20 to 35% of r²SCAN's mean gap), two each way, so a search can miss a lower form. The two that fell were among the five traps beside F or Cl, so the level (+1/−1) may well be too high, there by 0.15 eV. In cells four times as large, relaxed again in r²SCAN at the lower cutoff and with no new search, 55 formation energies moved by 0.13 eV, and 39 levels by 0.12 (root mean squares; both about 9% of that gap). Those of charged added O, of two holes and of two trapped electrons moved by up to 0.5. At the same structures, 16 r²SCAN levels differed in VASP by 0.04 eV, and 47 formation energies by 0.08 (root mean squares; 3 and 6% of that gap). From each method's conduction edge, 27 two-electron levels of added O, and of N, F or Cl in an O's place, lay on average 0.60 eV higher in r²SCAN than in the RPA with G₀W₀'s edge, and 0.42 higher in HSE06 (20 and 14% of G₀W₀'s gap). DD-PBE0's and HISS's differed from the RPA's by 2 and 4% of it (root mean squares).", "lab_check": "No energy or level of this defect in an amorphous film was compared with a measurement, so those and their trends with composition are unchecked. In crystals, the enthalpies of making ZnF₂ and GaF₃ from their metals' oxides and F₂, with O₂ given off, were compared with measured ones, at 298 K and with r²SCAN's harmonic modes. HSE06's were 2.5% off (0.05 eV for each F; a root mean square), within our bar of 0.2 eV, r²SCAN's and DD-PBE0's 3%, and HISS's 6%. In crystalline In₂O₃ and ZnO, r²SCAN's search found no form that traps further electrons. That agrees with measured films of In₂O₃ and (Mg,Zn)O, in which F is a shallow donor, though most of their F gives no carrier. HSE06's gap of amorphous InGaZnO₄ is 21% under measured ones, and DD-PBE0's and HISS's are 8 to 9% over.", "cell": {"atoms": "In36 Zn36 O90", "side_Å": 12.68, "film's_density_g/cm³": 6.32}, "site": "cell 3, site 139 (In3Zn), an O that was chosen at random, apart from its cell's others", "that_O_in_the_perfect_film": {"its_metals_(and_how_many_O_each_has)": "Zn at 1.97 Å (4 O), In at 2.17 Å (6 O), In at 2.17 Å (6 O), In at 2.22 Å (5 O)", "Bader_charge_e": -1.3, "electron's_potential_energy_over_the_mean_at_O_eV": 0.01, "atoms_within_3.5_Å_of_it_xyz": "O 0.00 0.00 0.00; Zn -1.63 0.85 0.70; In -0.24 0.90 -1.96; In -0.04 -2.10 -0.54; In 2.22 0.10 0.12; O 1.81 1.48 -1.38; O 0.05 -1.15 -2.51; O -2.23 1.44 -1.19; O 0.07 -2.52 1.54; O 2.18 -1.98 -0.35; O 1.85 2.03 1.39; O -2.80 -0.54 1.42; O -1.33 1.64 2.43; Zn -1.44 -1.60 2.45; Zn 0.52 1.90 2.85; In 1.12 3.30 -0.17"}, "cell's_gap_eV": {"r²SCAN": 0.83, "HSE06": 1.87, "DD-PBE0": 2.53, "HISS": 2.76, "HSE06, relaxed": 1.94}, "calculated_static_permittivity_in_the_correction": 14.6, "charges": [{"charge": "+1", "starting_structures": "25", "it_is": "a fluoride ion", "its_anions": [{"atom": "F", "its_metals_(and_how_many_O_each_has)": "Zn at 2.06 Å (4 O), In at 2.23 Å (5 O), In at 2.26 Å (5 O)", "Bader_charge_e": -0.8}], "from_the_chosen_site_Å": 0.35, "film's_change": {"furthest_move": "O by 1.92 Å", "move_over_0.5_Å": "11 O, 2 In and 1 Zn", "bonds_broken": "6 In–O and 4 Zn–O", "bonds_made": "4 In–O and 6 Zn–O"}, "atoms_within_3.5_Å_xyz": "F 0.00 0.00 0.00; Zn -1.48 1.32 0.58; In 0.26 -2.14 -0.56; In 0.48 1.03 -1.96; O 0.31 -1.02 -2.42; O 0.00 2.73 -0.57; O 2.30 1.31 -1.05; O -2.44 -0.22 1.52; O 0.33 -2.42 1.54; Zn -1.12 -1.40 2.48; In 3.15 -0.12 0.07; O 2.43 -2.02 -0.34; O -1.88 -2.42 -0.85; O -0.98 2.08 2.27; O -2.62 1.98 -0.82; Zn -3.17 -1.29 0.06", "its_own_atoms'_wavenumbers_cm⁻¹": [364, 299, 180], "formation_energy_eV": {"r²SCAN": -1.89, "HSE06": -1.99, "DD-PBE0": -1.7, "HISS": -2.03, "HSE06, relaxed": -1.93}, "of_which_the_images'_correction_in_r²SCAN_eV": 0.07, "to_add_for_a_free_energy_eV": {"against": "1 bar of F₂ and 0.2 bar of O₂"}}, {"charge": "−1", "starting_structures": "33, of which 33 shared their charge with a band, or had no bond to hold it", "no_form": "r²SCAN found none here, and the hybrids weren't tried."}], "levels_from_the_conduction_edge_eV": "None was found: in r²SCAN no form kept further electrons at the defect, so there it's probably a shallow donor.", "formation_energy_of_this_site's_bare_vacancy,_before_any_settling_elsewhere,_by_charge_eV": {"+2": {"r²SCAN": 2.82, "HSE06": 2.89, "DD-PBE0": 3.5, "HISS": 3.91, "HSE06, relaxed": 2.95}}, "energy_of_filling_it_from_½F₂,_with_electrons_at_the_conduction_edge_eV": {"from charge +2 to +1": {"r²SCAN": -4.72, "HSE06": -4.89, "DD-PBE0": -5.19, "HISS": -5.95, "HSE06, relaxed": -4.88}}, "notes": ["At charge +1, this is the form into which it settled while its hops were searched, 0.21 eV under the first search's lowest in r²SCAN. "], "note_on_the_runs": "A run of rough relaxations has up to four, with the time of all and the steps of the longest.", "run_times": ["rough r²SCAN relaxations of a search, in our DFT code, 25 runs (162 atoms): 65 to 1,831 s each on 4 vCPUs (AMD EPYC, Intel Xeon).", "relaxations with a learned potential, and not DFT (162 atoms): 6 s on one shared H100.", "r²SCAN relaxation and single point, in our DFT code, 4 runs (162 atoms): 185 to 272 s each on 8 vCPUs (AMD EPYC, AMD EPYC 9755, Intel Xeon).", "single points in HSE06, DD-PBE0, HISS, with the search for lower states, in our DFT code, 2 runs (162 atoms): 49 to 50 s each on one H100.", "HSE06 relaxation and single point, in our DFT code, 2 runs (162 atoms): 21 to 22 s each on one H100.", "r²SCAN force constants by finite differences, in our DFT code, 3 runs (162 atoms): 219 to 262 s each on 8 vCPUs (AMD EPYC, AMD EPYC 9755).", "the molecule F₂ in each method, with its modes, in our DFT code (2 atoms): 193 s on 8 vCPUs (Intel Xeon).", "the molecule O₂ in each method, in our DFT code (2 atoms): 44 s on one H200.", "rough r²SCAN relaxations of a search, in our DFT code (162 atoms): 57 s on 8 vCPUs (AMD EPYC).", "single points in HSE06, DD-PBE0, HISS, with the search for lower states, in our DFT code (162 atoms): 51 s on one H200.", "HSE06 relaxation and single point, in our DFT code (162 atoms): 19 s on one H200.", "single points in r²SCAN, HSE06, DD-PBE0, HISS, with the search for lower states, in our DFT code (162 atoms): 109 s on one H200.", "single points in HSE06, with the search for lower states, in our DFT code (162 atoms): 41 s on one H200."]}